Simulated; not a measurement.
{"formula": "SrAu2Zn", "space_group": "Pnma", "property": "optical response and colour of a metal", "method": {"name": "r²SCAN", "program": "dft", "known_error": "In our tests on 21 metals, its reflectance near 633 nm missed the measured one by 4 percentage points in the median, but by 19 to 28 in copper, TiN and AuAl₂, and in an earlier test by 38 in VN."}, "notes": ["The spectrum is that of independent particles, without local fields or spin–orbit coupling. The free electrons' damping isn't calculated, but taken as 0.1 eV. The transitions between bands are smeared by 0.1 eV, and their lifetimes, which would smooth peaks and dips, are left out.", "A reflectance is a flat surface's at normal incidence, and the colour is that of its mirror reflection in daylight. They and ε are means over polarisations. The film is free-standing and has that mean ε, and the sunlight is AM1.5G. The sphere is far smaller than the wavelength, and a value for a range is a mean over photon energy.", "r²SCAN puts the filled d bands of Au too high, so any transitions from them begin too low, in a true metal by some tenths of an eV.", "The lowest plasmon is taken as the first energy at which ε₁ rises through zero with an ε₂ under 2, or under 5 if that zero is sharp."], "structure": {"cell": {"a": 7.934, "b": 7.247, "c": 6.069}, "sites": [["Sr", "4c", 0.0283, 0.25, 0.1393], ["Au", "8d", 0.1741, 0.0565, 0.5862], ["Zn", "4c", 0.3707, 0.25, 0.8584]], "relaxed_in": "r²SCAN", "starting_structure": "a calculated one from the Alexandria database"}, "values": {"unscreened_plasma_energy_of_free_electrons_eV": 4.4, "least_unscreened_plasma_energy_over_polarisations_eV": 3.55, "polarisation_of_plasmon_and_onset": "along b", "lowest_plasmon_eV": null, "interband_onset_eV": null, "reflectance_percent": {"450 nm": 56, "550 nm": 60, "633 nm": 61, "650 nm": 61}, "permittivity_at_633_nm": {"ε1": -4.3, "ε2": 14}, "interband_ε2": {"0.5 eV": 70, "0.75 eV": 41, "1 eV": 26, "1.25 eV": 20, "1.5 eV": 17, "2 eV": 14, "3 eV": 8.6, "5 eV": 4.7}, "plasmonic_quality_−ε1/ε2_at_633_nm": 0.31, "colour_CIELAB": {"L*": 82, "a*": 0, "b*": 4, "C*": 4}, "sunlight_absorbed_by_an_opaque_piece_percent": 36, "daylight_through_a_10_nm_film_percent": 31, "width_of_hyperbolic_range_eV": 0.0, "absorption_of_a_small_sphere_in_water_um2_per_um3": {"400 to 700 nm": 23, "700 to 1350 nm": 5.7}, "mean_interband_ε2_from_800_to_2500_nm": 31}, "ground_state": {"method": "r²SCAN", "program": "dft", "energy_above_hull_meV_per_atom": 26, "magnetic_order": "none"}, "notes_on_the_results": {"notes": ["The free electrons' plasma energy is 4.40 eV (3.8 along a, 5.6 along b and 3.6 along c). The plasmon is given for light polarised along b, where the crystal conducts best. That polarisation's ε₁ first rises through zero at 7.98 eV, but with an ε₂ of 2.1 that is too damped to count as a plasmon. With such a loss a zero counts only if its width is under a fifth of its energy, and this one's width is 5.35 eV. That polarisation has no plasmon up to 23 eV.", "For light polarised along b, the ε₂ of the transitions between bands is already over 1 at 0.3 eV, the lowest energy that is looked at, so no onset is given.", "At 633 nm, by axis, ε is 0.66 + 18i along a, −15 + 6.8i along b and 1.3 + 17i along c. Depending on the polarisation, it reflects 51% along a, 82% along b and 50% along c, a contrast of 32 points.", "The absorption of a small sphere of it in water has no strong, clear peak between 0.5 and 5 eV, but rises to 80 μm² per μm³ by 5 eV. The sphere's plasmon needs ε₁ near −3.5 and a small ε₂.", "From 6.29 eV to 8 eV, the highest that is looked at, ε₁ is negative for one polarisation and positive for another, and that is the widest of several such stretches. But to count as hyperbolic it has to be larger in size than ε₂ in both, and no such range is 0.05 eV wide. Within that stretch it comes nearest at 6.64 eV, where ε is −0.44 + 3.7i along a, −0.88 + 3.0i along b and 0.41 + 3.0i along c."]}, "run_times": {"this_property": ["r²SCAN single point with independent-particle optics (16 atoms, 180 k-points, 90-point k-mesh for the optics, 241 bands, k·p interpolation between the k-points): 1.7 min on 16 vCPUs (Intel Xeon)."]}}